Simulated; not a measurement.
{"formula": "Y2IrO6", "space_group": "P4_2/mnm", "property": "phonon spectrum", "method": {"name": "harmonic phonons by finite displacements in r²SCAN", "program": "Our DFT code for the forces and phonopy 4.13 for the dynamical matrices, with our own scripts for the force constants, their interpolation and the sums", "known_error": "In our tests of r²SCAN, 11 of 136 crystals with a measured structure had an imaginary mode, and in 7 crystals whose lowest mode was at 20i to 73i cm⁻¹, VASP's lay within 9 cm⁻¹ of it. Those tests had phonopy's usual interpolation, and not this one, which hasn't been tested against measurement. It's least sure for the softest sound waves, which it can make too stiff or too soft, above all in layers, chains or molecules."}, "notes": ["The force constants are from frozen waves at 6 distinct wavevectors, on a superlattice that is at least 9 Å across.", "Its magnetic state has less symmetry than its space group, as has any distortion that comes with it, which can split modes, and where it makes two kinds of one named point, the softer is listed.", "The LO–TO splitting is from Born charges and ε∞ found by perturbation theory in our DFT code with PBEsol+U, on the crystal as relaxed in PBEsol+U, with a U of 2.5 eV on Ir, so the longitudinal modes and the highest frequency are less sure than the rest.", "The zone's boundary is listed only where a wave doubles the cell.", "A negative frequency is an imaginary one.", "The values leave out spin–orbit coupling.", "The remaining notes are on the crystal's structure and ground state.", "With spin–orbit coupling a gap in r²SCAN is usually too narrow, so it needn't be nearer the real one than the gap without.", "The magnetic orders were compared without spin–orbit coupling, which is strong on Ir, and can change which is lowest.", "r²SCAN can choose the wrong magnetic order, or give one to a crystal that really has none."], "caution": "Some of these results are doubtful; see the notes after them.", "structure": {"cell": {"a": 4.944, "c": 9.927}, "sites": [["Y", "4e", 0, 0, 0.3318], ["Ir", "2a", 0, 0, 0], ["O", "4f", 0.2755, 0.2755, 0], ["O", "8j", 0.3155, 0.3155, 0.3552]], "relaxed_in": "r²SCAN", "starting_structure": "a calculated one from the Alexandria database"}, "values": {"has_imaginary_modes": true, "most_imaginary_frequency_cm-1": -41, "most_imaginary_at": "M", "highest_frequency_cm-1": 765, "optical_frequencies_at_gamma_cm-1": [63, 63, 86, 92, 92, 126, 130, 135, 135, 171, 172, 191, 219, 219, 221, 225, 227, 227, 246, 260, 298, 313, 316, 328, 329, 354, 360, 361, 369, 375, 388, 389, 389, 410, 411, 465, 472, 503, 530, 530, 540, 542, 544, 555, 557, 580, 592, 652, 726, 760, 765], "frequencies_at_zone_boundary_cm-1": {"M": [-41, -40, 56, 56, 97, 97, 102, 102, 144, 144, 165, 165, 180, 181, 205, 206, 211, 212, 222, 223, 234, 234, 246, 248, 314, 314, 326, 328, 357, 359, 360, 363, 366, 367, 406, 407, 427, 427, 446, 447, 465, 470, 541, 542, 551, 551, 562, 564, 672, 674, 675, 676, 727, 730], "A": [-23, -23, 63, 64, 88, 89, 139, 139, 139, 139, 167, 167, 180, 181, 187, 189, 194, 194, 214, 215, 244, 245, 247, 248, 314, 314, 329, 332, 351, 351, 370, 370, 371, 373, 405, 406, 431, 431, 438, 439, 469, 469, 540, 540, 550, 550, 563, 564, 671, 671, 677, 677, 729, 729], "Z": [41, 41, 48, 48, 96, 96, 108, 108, 117, 117, 128, 129, 172, 172, 178, 178, 210, 211, 227, 229, 267, 268, 279, 280, 317, 321, 326, 327, 357, 359, 363, 363, 385, 387, 406, 407, 416, 416, 490, 492, 532, 532, 538, 539, 550, 551, 557, 559, 589, 591, 723, 724, 762, 763], "X": [88, 88, 102, 102, 107, 107, 134, 134, 140, 140, 144, 144, 158, 158, 180, 180, 202, 203, 230, 231, 251, 251, 259, 260, 308, 309, 339, 340, 353, 355, 357, 358, 380, 382, 393, 394, 407, 408, 466, 466, 479, 481, 547, 548, 573, 573, 599, 600, 644, 646, 703, 704, 732, 732], "R": [92, 93, 101, 102, 120, 120, 132, 132, 137, 137, 146, 146, 162, 162, 174, 175, 207, 208, 223, 223, 242, 243, 257, 258, 308, 310, 341, 342, 352, 352, 353, 354, 379, 380, 410, 411, 411, 412, 453, 454, 479, 480, 553, 554, 566, 566, 603, 604, 640, 641, 706, 708, 730, 730]}, "dispersion_cm-1": {"(ζ, 0, 0)": {"ζ = 0": [0, 0, 0, 63, 63, 86, 92, 93, 126, 130, 135, 159, 171, 171, 191, 219, 219, 221, 226, 227, 238, 246, 260, 299, 314, 324, 329, 338, 354, 360, 361, 369, 375, 387, 389, 389, 411, 421, 465, 472, 503, 530, 533, 540, 543, 555, 557, 580, 592, 652, 654, 726, 760, 765], "ζ = 1/4*": [50, 72, 81, 85, 86, 104, 108, 115, 116, 137, 147, 155, 156, 156, 197, 209, 213, 214, 216, 233, 247, 252, 256, 282, 313, 317, 328, 341, 353, 353, 355, 367, 383, 385, 392, 393, 411, 414, 468, 469, 486, 488, 539, 545, 559, 577, 579, 582, 638, 642, 679, 699, 749, 755], "ζ = 1/2": [88, 88, 102, 102, 107, 107, 134, 134, 140, 140, 144, 144, 158, 158, 180, 180, 202, 203, 230, 231, 251, 251, 259, 260, 308, 309, 339, 340, 353, 355, 357, 358, 380, 382, 393, 394, 407, 408, 466, 466, 479, 481, 547, 548, 573, 573, 599, 600, 644, 646, 703, 704, 732, 732]}, "(ζ, ζ, 0)": {"ζ = 0": [0, 0, 0, 63, 63, 86, 92, 93, 126, 130, 135, 159, 171, 171, 191, 219, 219, 221, 227, 227, 237, 246, 260, 299, 316, 322, 329, 337, 354, 360, 361, 369, 375, 387, 389, 389, 410, 421, 465, 472, 503, 530, 533, 540, 542, 555, 557, 580, 592, 652, 654, 726, 760, 765], "ζ = 1/4*": [38, 47, 64, 98, 106, 108, 110, 136, 136, 137, 146, 154, 159, 171, 173, 203, 214, 218, 227, 233, 233, 252, 254, 272, 315, 319, 320, 345, 346, 347, 366, 369, 370, 386, 396, 400, 411, 420, 460, 462, 474, 487, 543, 547, 554, 560, 571, 606, 634, 659, 688, 690, 730, 751], "ζ = 1/2": [-41, -40, 56, 56, 97, 97, 102, 102, 144, 144, 165, 165, 180, 181, 205, 206, 211, 212, 222, 223, 234, 234, 246, 248, 314, 314, 326, 328, 357, 359, 360, 363, 366, 367, 406, 407, 427, 427, 446, 447, 465, 470, 541, 542, 551, 551, 562, 564, 672, 674, 675, 676, 727, 730]}, "(0, 0, ζ)": {"ζ = 0": [0, 0, 0, 63, 63, 86, 92, 92, 126, 130, 135, 135, 171, 171, 191, 219, 219, 221, 225, 227, 246, 259, 260, 299, 313, 316, 328, 329, 354, 360, 361, 369, 387, 388, 389, 410, 411, 431, 472, 503, 530, 530, 540, 542, 544, 555, 557, 558, 580, 592, 702, 726, 760, 765], "ζ = 1/4*": [24, 24, 58, 58, 61, 93, 94, 94, 123, 132, 132, 138, 168, 175, 175, 204, 214, 215, 226, 228, 257, 266, 266, 293, 315, 318, 327, 329, 357, 359, 360, 367, 386, 387, 393, 413, 414, 422, 479, 500, 530, 531, 541, 541, 543, 556, 557, 558, 583, 593, 710, 727, 760, 765], "ζ = 1/2": [41, 41, 48, 48, 96, 96, 108, 108, 117, 117, 128, 129, 172, 172, 178, 178, 210, 211, 227, 229, 267, 268, 279, 280, 317, 321, 326, 327, 357, 359, 363, 363, 385, 387, 406, 407, 416, 416, 490, 492, 532, 532, 538, 539, 550, 551, 557, 559, 589, 591, 723, 724, 762, 763]}}, "density_of_states": {"bin_width_cm-1": 40, "percent_of_modes": [1, 4, 8, 11, 6, 8, 7, 4, 9, 8, 6, 5, 2, 6, 5, 2, 3, 3, 4, 0], "percent_imaginary": 0.2}, "mean_frequency_cm-1": null, "zero_point_energy_meV_per_atom": null, "vibrational_entropy_J_per_K_mol_atoms": null, "isochoric_heat_capacity_J_per_K_mol_atoms": null}, "ground_state": {"method": "r²SCAN", "program": "our DFT code", "energy_above_hull_meV_per_atom": 74, "magnetic_order": "antiferromagnetic"}, "notes_on_the_results": {"notes": ["For the interpolation, each force constant, apart from the dipoles' part, which is summed by Ewald's method, is shared among its pair's periodic images, with weights that fall as the seventh power of their distance, and the shares are then adjusted to meet Born and Huang's conditions of rotational invariance and zero stress. That leaves the modes at the superlattice's own wavevectors as they were calculated.", "There are imaginary modes at 2 of the 6 wavevectors that were calculated. The lowest calculated mode is 41i cm⁻¹ at M. It has 67% of its kinetic energy on Y and 33% on O, and moves the atoms mostly perpendicular to c. So the crystal would distort at 0 K, unless zero-point motion prevents it. Heat can make such a structure stable, which harmonic phonons can't show.", "The optical frequencies at Γ are without the shift of the longitudinal modes, which takes none above the highest.", "The sums over the modes don't count as values, since they need every mode to be real. With every imaginary mode, which is 0.2% of all, taken as a real one of the same size, the sums over the zone give a mean frequency of 341 cm⁻¹, a zero-point energy of 63.5 meV per atom, and at 298 K an entropy of 20.7 and a heat capacity of 19.4 J/(K·mol of atoms). The lowest gap in the spectrum runs from 299 to 308 cm⁻¹.", "The forces are those of its calculated antiferromagnetic order at 0 K.", "The dispersion's lines are in the reciprocal axes of the conventional cell, and run from Γ up to the wave that doubles the primitive cell. A point with * is interpolated, which is least sure for the lowest branches, and can make a real mode imaginary, or an imaginary one real. At ζ = 0 the longitudinal modes have their shift for that direction. On a superlattice under 10 Å across, a low mode with * can be off by half or more, as one was in our test of HfVGe. The moments make some equivalent directions unlike. Each line is only one of those, and its indices don't say which.", "The remaining notes are on the crystal's structure and ground state.", "Another structure of this formula, one from Alexandria in space group P2_1/c, lies 36 meV per atom below the crystal.", "The ground state's band edges weren't searched for again with spin–orbit coupling, so its gap with that may be too wide.", "Without a U, the gap in r²SCAN of a compound with moments on an open d shell can be several times too narrow."]}, "run_times": {"this_property": ["Our DFT code, r²SCAN single point, 79 runs (spin-polarised): from 36 s (36 atoms, 144 k-points) to 2.2 min (72 atoms, 72 k-points) on 16 vCPUs (AMD EPYC), summing to 2.2 h.", "Our DFT code, PBEsol+U single point, 6 runs (36 atoms, 24 k-points, spin-polarised): 23 to 39 s each on 4 vCPUs (AMD EPYC), summing to 3.2 min.", "Our DFT code, PBEsol+U single point, 2 runs (36 atoms, spin-polarised): 16 s (90 k-points) and 26 s (128 k-points) on 16 vCPUs (AMD EPYC).", "Our DFT code, PBEsol+U search for the lowest filling of the orbitals (36 atoms, 8 k-points, spin-polarised, light settings): 16 s on 4 vCPUs (AMD EPYC).", "Our DFT code, PBEsol+U relaxation (36 atoms, 36 k-points, spin-polarised, 5 steps): 19 s on 16 vCPUs (AMD EPYC).", "Our DFT code, PBEsol+U single point with band energies, 3 runs (36 atoms, 90 k-points, spin-polarised): from 17 s (bands at 7 k-points) to 44 s (bands at 73 k-points) on 16 vCPUs (AMD EPYC), summing to 83 s.", "Our DFT code, PBEsol+U DFPT permittivity and Born charges with their ground state (36 atoms, 90 k-points, 144-point k-mesh for the density and further k-points of its own for the field's response, spin-polarised): 3.7 min on 32 vCPUs (AMD EPYC).", "phonopy, phonon spectrum and thermal properties from given force constants (18 atoms): 5 s on 4 vCPUs (AMD EPYC).", "phonopy, phonon spectrum and thermal properties from given force constants (18 atoms): 37 s on 1 vCPU (Intel Xeon).", "phonopy, phonon density of states from given force constants (18 atoms): 9 s on 1 vCPU (Intel Xeon).", "phonopy, phonon dispersion from given force constants (18 atoms): 1 s on 1 vCPU (Intel Xeon).", "Together these used 38 vCPU-hours."]}}